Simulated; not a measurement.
{"formula": "Lu2Ta2O7Cl2", "space_group": "C2/m", "property": "relaxed structure and formation energy", "method": {"name": "r²SCAN", "program": "dft", "known_error": "On oxides and halides in our tests, it missed measured formation enthalpies by 0.07 eV per atom and volumes by 1% on average. Its competing phases and elements may have used any of our builds. Put on one zero, their energies agreed within 0.13 meV per atom in nine of ten, but about one magnetic run in fifty ended in another state."}, "notes": ["A learned potential took the relaxation's first steps, and DFT finished it. No distortion of lower symmetry was looked for, except any that an order of spins or orbitals brings, so the crystal may be unstable against one.", "The values with spin–orbit coupling rest on a further run, with no atom moved. All the others leave it out.", "The hull is built from a list of measured and predicted phases of these elements, in the same method. Most of those were relaxed by a learned potential and then loosely by DFT, which in a few left the potential's cell as it was.", "In our tests the cohesive energies of 22 transition metals missed by 0.4 eV per atom on average, and a compound carries its elements' errors in proportion.", "A label such as O1 counts that element's sites, in the structure's order.", "The formation energy is relative to hcp Lu (ferromagnetic in r²SCAN, unlike the real metal; the moments lower that metal by about 25 meV per Lu atom), bcc Ta, O₂ molecules and Cl₂ molecules.", "Our list of phases has no other structure of this formula, so none was compared.", "In a wide-gap oxide of Ti, V, Nb, Ta, Mo or W, the gap in r²SCAN is typically 0 to 15% below the measured edge of absorption, by our tests."], "structure": {"cell": {"a": 15.194, "b": 3.85, "c": 6.752, "beta": 114.56}, "sites": [["Lu", "4i", 0.3013, 0, 0.341], ["Ta", "4i", 0.0354, 0, 0.3046], ["O", "2a", 0, 0, 0], ["O", "4i", 0.0834, 0, 0.6611], ["O", "4i", 0.1811, 0, 0.4443], ["O", "4i", 0.4459, 0, 0.6457], ["Cl", "4i", 0.3184, 0, 0.9353]], "relaxed_in": "r²SCAN", "before_relaxation": {"source": "a guess, made by putting other elements into another crystal's structure, and relaxing or resizing it with learned potentials", "space_group": "C2/m", "cell": {"a": 15.132, "b": 3.843, "c": 6.752, "beta": 114.29}, "sites": [["Lu", "4i", 0.3022, 0, 0.3432], ["Ta", "4i", 0.0351, 0, 0.3038], ["O", "2a", 0, 0, 0], ["O", "4i", 0.0845, 0, 0.6629], ["O", "4i", 0.1808, 0, 0.4434], ["O", "4i", 0.4467, 0, 0.6459], ["Cl", "4i", 0.3185, 0, 0.9339]]}}, "values": {"formation_energy_eV_per_atom": -3.223, "energy_above_hull_meV_per_atom": 27, "cohesive_energy_eV_per_atom": 6.84, "band_gap_eV": 3.59, "gap_is_direct": false, "least_direct_gap_eV": 3.7, "density_g_per_cm3": 8.27, "volume_Å3_per_atom": 13.82, "magnetic_order": "none", "formation_energy_with_spin_orbit_eV_per_atom": -3.218, "band_gap_with_spin_orbit_eV": 3.55, "least_direct_gap_with_spin_orbit_eV": 3.65, "dimensions_of_bonding": 3, "is_polar": false, "nearest_neighbours_Å": {"Ta–O": 1.9, "Lu–O": 2.21, "Lu–Cl": 2.77}, "neighbours": {"Lu": "6 O at 2.21 to 2.61 Å and 3 Cl (2 at 2.77 and 1 at 2.86 Å)", "Ta": "6 O at 1.90 to 2.21 Å [TaO₆ octahedron, uneven bonds, angles 72 to 106°]", "O1": "2 Ta at 1.90 Å (180° apart)", "O2": "2 Ta at 1.91 and 2.21 Å (103° apart) and 2 Lu at 2.61 Å", "O3": "1 Ta at 2.01 Å and 3 Lu (1 at 2.21 and 2 at 2.36 Å)", "O4": "2 Ta at 1.95 Å (160° apart) and 1 Lu at 2.30 Å", "Cl": "3 Lu (2 at 2.77 and 1 at 2.86 Å)"}, "shortest_distances_of_other_pairs_Å": {"Ta–Ta": 3.24, "Lu–Ta": 3.26, "Lu–Lu": 3.68}, "lowest_mixture_of_other_formulas": [{"formula": "LuTaO4", "space_group": "P2/c", "share_of_atoms": 0.615, "formation_energy_eV_per_atom": -3.525, "structure_is_from": "the Materials Project"}, {"formula": "LuCl3", "space_group": "C2/m", "share_of_atoms": 0.205, "formation_energy_eV_per_atom": -2.568, "structure_is_from": "Alexandria"}, {"formula": "Ta2O5", "space_group": "C2/c", "share_of_atoms": 0.179, "formation_energy_eV_per_atom": -3.09, "structure_is_by_analogy": true}], "energy_above_that_mixture_meV_per_atom": 27}, "notes_on_the_results": {"notes": ["Through its 6 O and 3 Cl, Lu shares faces with 2 Lu and 2 Ta, edges with 4 Lu, and corners with 3 Ta. Through its 6 O, Ta shares faces with 2 Lu, an edge with 1 Ta, and corners with 3 Lu and 3 Ta (Ta–O–Ta 160 to 180°).", "The relaxed crystal is itself among the listed phases, one built by analogy with a form of Sm₂Ta₂O₇Cl₂.", "No moments survive from a start with parallel spins.", "The band gap is indirect, from a point near k = (0.58, 0, −0.5) to the zone-boundary point k = (1, 0, 0). The least direct gap lies at Γ. Here k is in the reciprocal axes of the conventional cell."]}, "run_times": {"relaxation_and_ground_state": ["The learned potential PET-MAD, first guess at the structure, which DFT may not use (13 atoms): 15 s on 4 vCPUs (AMD EPYC).", "r²SCAN single point, 3 runs (13 atoms): from 9 s (36 k-points) to 21 s (240 k-points) on 4 vCPUs (Intel Xeon), summing to 42 s.", "r²SCAN relaxation (13 atoms, 48 k-points, 7 steps): 29 s on 4 vCPUs (Intel Xeon).", "r²SCAN single point with band energies (13 atoms, 48 k-points, bands at 105 k-points): 9 s on 16 vCPUs (Intel Xeon).", "r²SCAN single point with band energies (13 atoms, 48 k-points, bands at 21 k-points): 21 s on 4 vCPUs (Intel Xeon).", "r²SCAN+SOC single point with band energies (13 atoms, 36 k-points, bands at 13 k-points): 9 s on 16 vCPUs (Intel Xeon).", "Together these used 12 vCPU-minutes."]}}